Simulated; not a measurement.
{"step": "Ir(EtCp)(chd)* → Ir(cyclo[CH2CHCHCHCHCH])(EtCp)* + H*", "abbreviations": {"EtCp": "ethylcyclopentadienyl, C7H9", "chd": "1,3-cyclohexadiene, C6H8"}, "face": "Ir(111)", "about": "Part of a network of reactions for the thermal atomic layer deposition of Ir on itself. The slab was cut from the crystal at rev-vdW-DF2's lattice (a = 3.859 Å), and is 11.1 Å thick, with its lowest 67% of atoms held. In rev-vdW-DF2's tests of this slab with Cl, CO and an adatom, a finer k-mesh than the energies' moved an energy of adsorption by up to 0.02 eV (1.0%), a wider cell (where the site was the same) by 0.05 eV (2.3%), and more held layers by 0.06 eV (2.9%), where the percentages are of those energies' mean size.", "method": "Plane-wave PAW DFT in our DFT code. rev-vdW-DF2 made the structures and vibrations, from starts that learned potentials proposed, and r²SCAN+rVV10, optB88-vdW and RPBE are single points on those structures. optB88-vdW is close kin to rev-vdW-DF2, so their agreement shows little, and RPBE has no dispersion, so it binds large fragments too weakly. A star marks what is adsorbed. Each fragment is alone in its cell on a clean face, where a film that grows is crowded and rough. Energies are electronic, with no zero-point energy unless they say so. The slab is Ir150, with its lowest 100 atoms held, in a cell of 1.61 nm² by 32.5 Å, with a dipole correction. Its k-mesh is 2×2 shifted for structures and 3×3 shifted for energies, which are extrapolated from a Gaussian smearing of 0.2 eV. Each energy had a search for lower electronic states. rev-vdW-DF2's also tested for a magnet, and the other methods have spin only where it found one. Wavenumbers are with the slab held still, so by the reduced mass the stretch of a bond to one of its atoms is too low, by up to about half where that atom is much the lighter. Reactants and products are each at their lowest found, and apart, from runs that aren't among those timed here. For a metal complex that any cycle doses, a whole silane, H2, O2, O3 and N2O, that is only among the forms in which it lands from the gas. Free molecules and solids were relaxed in rev-vdW-DF2 too, in cells and meshes of their own, and each method has one cutoff for them and the slab. Atoms count as bonded within 1.22 times the sum of their covalent radii plus 0.1 Å, and hollows of different stacking aren't told apart.", "search": "The learned potential PET-MAD began 18 scans and 40 guesses with the bonds half made, and refined the lowest, which it also tried at 24 other places. Another learned potential climbed from 32 copies of the lowest tops. DFT tried 4 of the lowest paths, and a lower one may exist. Moves between sites and conformers are taken to be faster than the step. One calculator jumped between all these structures, which is the likely cause of any warning on its trajectory's energy.", "known_errors": ["Against 15 barriers of small molecules on Ru, Rh, Ir and NiAl, derived from measurements (three are those of functionals that match molecular beams, one of them RPBE), the mean absolute error was 0.41 eV (46% of the mean size) in rev-vdW-DF2, 0.50 (55%) in r²SCAN+rVV10, 0.35 (39%) in optB88-vdW and 0.16 (18%) in RPBE. On average rev-vdW-DF2 put the 7 from the gas 0.56 eV (77%) too low, the 5 splittings on the surface 0.29 eV (31%) too low and the 3 recombinations 0.28 eV (22%) too high. In rev-vdW-DF2, 29 differences between them of over 0.2 eV (0.87 on average) were 58% off, and 86% had the right sign. So rev-vdW-DF2 missed our pass mark (0.2 eV and 25%, with differences under 50% off and 85% right in sign). RPBE met it. Trends between faces are barely tested. No measured case had a halogen, a precursor or a large ligand, or was on Mo or a silicide.", "In all 26 whole reactions that were checked against tabulated enthalpies (of metal halides, carbonyls and RuO₄), all four methods put the way from the gaseous precursor to the film too far uphill, by a mean 1.6 to 1.9 eV a molecule (47% to 57% of the mean size). Their spread doesn't show this error, and how it's shared among the steps is unknown.", "A random 162 steps were searched again on PET-MAD alone, about three times as hard and from another seed. In rev-vdW-DF2 its top was over 0.1 eV lower (about 14% of a typical barrier) in 24, and that much higher in 11. Only 10 of the lower ones were converged saddles that lead to the products, and those were at most 0.5 eV lower.", "As a test of the program alone, VASP made r²SCAN+rVV10 single points on the same structures for 1099 steps of smaller fragments without spin. Its barriers differed from our DFT code's by a mean 0.004 eV (0.6% of their mean size), and by at most 0.03."], "outcome": "The top is a saddle that was converged on DFT's forces, with a negative curvature along its mode. DFT relaxations from its two sides gave the structures before and after it. Those could stop at 0.05 eV/Å, so either may be a shelf and no true minimum.", "top_above_the_reactants_eV": {"rev-vdW-DF2": 0.52, "r²SCAN+rVV10": 0.67, "optB88-vdW": 0.51, "RPBE": 0.06, "range": "0.61 eV, 139% of their mean size (0.16 eV without RPBE)"}, "top_above_the_free_molecule_eV": {"rev-vdW-DF2": -0.77, "r²SCAN+rVV10": -1.04, "optB88-vdW": -0.88, "RPBE": 0.61, "range": "1.65 eV, 200% of their mean size (0.27 eV without RPBE)", "signs": "differ, but only by RPBE's"}, "reaction_energy_eV": {"rev-vdW-DF2": -2.67, "r²SCAN+rVV10": -2.94, "optB88-vdW": -2.51, "RPBE": -1.53, "range": "1.41 eV, 58% of their mean size (0.43 eV without RPBE)", "signs": "agree"}, "rates": {"about": "By transition-state theory, at kT/h over the highest in free energy of the top and the two sides, with no tunnelling, diffusion or count of equivalent paths. Where two fragments meet, a constant is per site, and is to be multiplied by both coverages. The adsorbate's atoms vibrate harmonically on a rigid slab, with imaginary modes and those under 50 cm⁻¹ raised to that, which understates the entropy of what is loosely bound.", "°C": [200, 300, 400], "forward": {"rev-vdW-DF2_zero_point_change_to_the_top_eV": -0.06, "rev-vdW-DF2_prefactor_over_the_top_at_300_°C_per_s": "3.5e+13", "log10_rate_constant_per_s": {"rev-vdW-DF2": [8.6, 9.6, 10.2], "r²SCAN+rVV10": [7.0, 8.2, 9.1], "optB88-vdW": [8.7, 9.6, 10.2], "RPBE": [13.0, 13.1, 13.1], "range": [6.0, 4.9, 4.0], "range_without_RPBE": [1.7, 1.4, 1.1]}}, "backward": {"rev-vdW-DF2_zero_point_change_to_the_top_eV": 0.01, "rev-vdW-DF2_prefactor_over_the_top_at_300_°C_per_s": "1.7e+14", "log10_rate_constant_per_s": {"rev-vdW-DF2": [-19.9, -13.9, -9.7], "r²SCAN+rVV10": [-24.4, -17.6, -12.9], "optB88-vdW": [-18.2, -12.5, -8.5], "RPBE": [-3.4, -0.3, 1.8], "range": [21.0, 17.3, 14.7], "range_without_RPBE": [6.2, 5.1, 4.4]}}, "from_the_gas": {"about": "Of an ideal gas that is trapped at every collision, and then either leaves or takes this step, on 15 sites a nm².", "collisions_per_site_and_s_at_10_Pa": [4200.0, 3800.0, 3500.0], "log10_chance_per_collision": {"rev-vdW-DF2": [0.0, 0.0, 0.0], "r²SCAN+rVV10": [0.0, 0.0, 0.0], "optB88-vdW": [0.0, 0.0, 0.0], "RPBE": [-11.6, -10.5, -9.6], "range": [11.6, 10.5, 9.6], "range_without_RPBE": [0.0, 0.0, 0.0]}}}, "in_rev-vdW-DF2": {"apart": {"Ir(EtCp)(chd)*": "C to 1 Ir", "Ir(cyclo[CH2CHCHCHCHCH])(EtCp)*": "Ir to 3 Ir; C to 1 Ir (×4)", "H*": "H to 1 Ir"}, "along_the_path": {"before": {"eV_against_the_top_on_the_structures_mesh": -0.24, "parting_C27–H29_Å": 1.19, "bonded": "H to 1 Ir"}, "top": {"eV_against_the_top_on_the_structures_mesh": 0.0, "parting_C27–H29_Å": 1.61, "bonded": "H to 1 Ir"}, "after": {"eV_against_the_top_on_the_structures_mesh": -0.38, "parting_C27–H29_Å": 3.23, "bonded": "H to 1 Ir"}}, "at_the_top": {"bonds_to_the_slab_Å": {"H29–Ir(s)": [1.66]}, "own_bonds_Å": {"C2–C6": 1.53, "Ir1–C9": 2.23, "C6–C9": 1.5, "Ir1–C10": 2.24, "C9–C10": 1.44, "Ir1–C12": 2.21, "C10–C12": 1.44, "Ir1–C14": 2.2, "C12–C14": 1.44, "Ir1–C16": 2.2, "C9–C16": 1.45, "C14–C16": 1.43, "Ir1–C18": 2.17, "Ir1–C20": 2.16, "C18–C20": 1.43, "Ir1–C22": 2.2, "C20–C22": 1.43, "C22–C24": 1.51, "C24–C27": 1.52, "Ir1–C30": 2.16, "C18–C30": 1.44, "C27–C30": 1.43}, "bader_charge_e": 0.55, "bader_charges_e": {"Ir1": 0.54, "C2": 0.03, "C6": 0.07, "C9": -0.07, "C10": -0.08, "C12": -0.09, "C14": -0.1, "C16": -0.11, "C18": -0.09, "C20": -0.08, "C22": -0.08, "C24": 0.08, "C27": -0.03, "C30": -0.09}, "work_function_eV": {"clean": 5.75, "with_it": 3.66}, "d_band_centre_of_the_bonded_atoms_when_clean_eV": -2.13, "largest_move_of_a_slab_atom_Å": 0.06, "wavenumbers_cm-1": "441i 21 24 41 46 48 55 84 109 124 141 168 224 241 251 331 334 355 372 398 424 434 489 543 556 572 580 594 619 628 765 778 811 815 819 831 855 863 878 882 887 899 914 937 957 967 993 1007 1021 1027 1036 1042 1061 1070 1111 1122 1180 1184 1213 1247 1284 1293 1294 1336 1353 1368 1371 1381 1398 1414 1418 1422 1438 1444 1451 1454 1676 2838 2918 2941 2952 2997 3001 3004 3014 3066 3071 3088 3100 3136 3142 3151 3159", "structure_Å": "Ir1 0.00 0.00 5.16; C2 -0.57 3.67 3.96; H3 -0.91 2.84 3.32; H4 -0.25 4.48 3.28; H5 -1.45 4.04 4.52; C6 0.57 3.26 4.88; H7 0.87 4.13 5.51; H8 1.47 3.01 4.28; C9 0.27 2.12 5.80; C10 -1.03 1.68 6.24; H11 -1.98 2.09 5.92; C12 -0.86 0.56 7.13; H13 -1.65 0.01 7.63; C14 0.56 0.32 7.27; H15 1.02 -0.45 7.88; C16 1.25 1.28 6.46; H17 2.32 1.36 6.34; C18 -0.96 -0.47 3.27; H19 -1.85 0.04 2.91; C20 -1.04 -1.60 4.15; H21 -2.02 -1.95 4.50; C22 0.20 -2.12 4.63; H23 0.16 -2.86 5.44; C24 1.38 -2.16 3.70; H25 2.29 -2.49 4.22; H26 1.23 -2.85 2.84; C27 1.53 -0.73 3.23; H28 2.48 -0.20 3.36; H29 2.01 -1.01 1.72; C30 0.36 0.06 3.04; H31 0.45 1.05 2.57; Ir(s) 2.07 -1.03 0.06"}}, "notes": ["Ir(EtCp)(chd)* is taken as it lands from the gas, with no full bond from its Ir to the slab. A form with one may be much lower, and may be the one in which it lands on another face.", "Whatever has over nine atoms other than H is in a wider cell than the rest. Each energy is taken against its own cell's clean slab.", "In RPBE the reactant lies above the free molecule at this structure, so that method's rates here mean little."], "doubts": ["Some of these results are doubtful; see the notes after them."], "notes_on_the_results": {"doubts": ["Ir(cyclo[CH2CHCHCHCHCH])(EtCp)* has a ring that lies on the slab, and holds its Ir by only one carbon, so it's well on the way to splitting."]}, "run_times": ["a search for a fragment's poses with the learned potential PET-MAD (181 atoms): 1,815 s on 16 vCPUs (AMD EPYC).", "a search for a step's saddles with the learned potential PET-MAD (181 atoms): 3,012 s on 16 vCPUs (AMD EPYC).", "rev-vdW-DF2 search for a saddle and its ends in our DFT code, with the learned potential PET-MAD choosing the steps, 2 runs (181 atoms): 3,557 to 6,331 s each on 16 vCPUs (AMD EPYC).", "rev-vdW-DF2 relaxation of a slab in our DFT code (150 atoms): 177 s on 16 vCPUs (AMD EPYC).", "a run of our DFT code that needed more memory, 2 runs (150 to 181 atoms): 257 to 284 s each on 16 vCPUs (AMD EPYC).", "rev-vdW-DF2 single point on a slab in our DFT code, with a search for lower electronic states, 2 runs (150 to 181 atoms): 979 to 1,151 s each on 32 vCPUs (AMD EPYC).", "r²SCAN+rVV10 single point on a slab in our DFT code, with a search for lower electronic states, 2 runs (150 to 181 atoms): 796 to 1,390 s each on 16 vCPUs (AMD EPYC).", "optB88-vdW single point on a slab in our DFT code, with a search for lower electronic states, 2 runs (150 to 181 atoms): 234 to 461 s each on 16 vCPUs (AMD EPYC).", "RPBE single point on a slab in our DFT code, with a search for lower electronic states, 2 runs (150 to 181 atoms): 158 to 320 s each on 16 vCPUs (AMD EPYC).", "rev-vdW-DF2 single point on a slab in our DFT code, with a search for lower electronic states (150 atoms): 92 s on 16 vCPUs (AMD EPYC).", "searches for saddles and their ends with a learned potential, and not DFT (181 atoms): 43 s on one shared H100.", "rev-vdW-DF2 force constants of an adsorbate by finite differences in our DFT code, 6 runs (181 atoms): 2,135 to 3,527 s each on 16 vCPUs (AMD EPYC)."]}